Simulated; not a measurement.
{"formula": "U4FeGa12", "space_group": "Im-3m", "property": "electric field gradients and quadrupole couplings", "method": {"name": "r²SCAN", "program": "dft", "known_error": "In our tests on 74 crystals, none a known magnet or with a U, 83 quadrupole couplings lay typically 10% from the measured ones, but small ones can be far off, and in four salts with nearly degenerate d orbitals Fe's Mössbauer splittings were mostly 1.6 to 3 times too large."}, "notes": ["The gradients are for atoms at rest. Vzz is the tensor's principal value of largest size. A coupling is the size of eQVzz/h, for the isotope's tabulated quadrupole moment Q (Stone, IAEA, INDC(NDS)-0833, 2021). A site's number counts its element's sites in the structure's order.", "Spin–orbit coupling is left out, which can move the gradients at and beside U. In our tests it moved some heavy elements' by next to nothing, and Bi's in Bi₂Se₃ by over half.", "The gradients are those of the magnetic state, whose order, uneven filling of the orbitals or slight distortion can give a site a gradient or an asymmetry that the structure's symmetry forbids. Where it makes a site's atoms differ, the largest is given. An NQR line leaves out the hyperfine field of that order, which would split it.", "The remaining notes are on the crystal's structure and ground state.", "A partly filled 5f shell has several states in r²SCAN, and a calculation can end in one that is up to 0.1 eV per atom above the lowest, with another gap and another ranking of the magnetic orders. In our tests, r²SCAN's volumes for metals with moments on uranium ran from 4% too small to 7% too large.", "DFT can miss strong correlation in the 5f bands of uranium, so the real states at the Fermi level may be quite different.", "r²SCAN can give a metal moments that are too large, or that the real one lacks, and can choose the wrong order."], "caution": "Some of these results are doubtful; see the notes after them.", "structure": {"cell": {"a": 8.577}, "sites": [["U", "8c", 0.25, 0.25, 0.25], ["Fe", "2a", 0, 0, 0], ["Ga", "12d", 0.25, 0, 0.5], ["Ga", "12e", 0.2854, 0, 0]], "relaxed_in": "r²SCAN", "starting_structure": "a calculated one from the Materials Project"}, "values": {"sites": {"U": {"Vzz_1e21_V_per_m2": null}, "Fe": {"Vzz_1e21_V_per_m2": 0.0}, "Ga1": {"Vzz_1e21_V_per_m2": 8.32, "asymmetry": 0.0, "Vzz_axis": "along ⟨100⟩", "isotope": "69Ga", "quadrupole_coupling_size_MHz": 34.4, "highest_NQR_line_MHz": 17.2}, "Ga2": {"Vzz_1e21_V_per_m2": 1.44, "asymmetry": 0.33, "Vzz_axis": "along ⟨100⟩ (towards a neighbouring Fe)", "isotope": "69Ga", "quadrupole_coupling_size_MHz": 5.96, "highest_NQR_line_MHz": 3.03}}}, "ground_state": {"method": "r²SCAN", "program": "dft", "energy_above_hull_meV_per_atom": 0, "magnetic_order": "antiferromagnetic"}, "notes_on_the_results": {"notes": ["In 10²¹ V/m², Vzz comes out as +6.28 (asymmetry 0.00) at U. That isn't given as a value, since the f shell may be partly filled, and this calculation can't be relied on for which of its orbitals are filled.", "At Ga2, a coarser mesh of k-points changes the gradient by 6%.", "By Löwdin's projections, Ga1's p orbital along the axis of Vzz holds 0.56 electrons, and the two across it 0.70 each on average; Ga2's p orbital along the axis of Vzz holds 0.67 electrons, and the two across it 0.69 each on average. These counts move charge from anions to cations, so they compare only between sites with like neighbours, and to about 0.03 electron. In our tests an imbalance of under 0.2 electron followed the gradient poorly.", "The remaining notes are on the crystal's structure and ground state.", "The ground state's moments on uranium are the spins alone, without the orbital moments that spin–orbit coupling brings. The real moments on uranium, and their order, may be quite different, and in many such metals they vanish."]}, "run_times": {"this_property": ["r²SCAN single point with electric field gradients, 2 runs (34 atoms, spin-polarised): 2.0 min (5×5×5 k-mesh) and 3.4 min (256 k-points) on 16 vCPUs (AMD EPYC).", "r²SCAN single point (34 atoms, 128 k-points, spin-polarised): 2.2 min on 16 vCPUs (AMD EPYC).", "Together these used 2.0 vCPU-hours."]}}